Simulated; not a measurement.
{"formula": "KBrO4", "space_group": "Pnma", "property": "band gap under pressure", "method": {"name": "r²SCAN, from cells of slightly less and more volume with the shape and atoms relaxed, at 0 K", "program": "dft", "known_error": "In our tests of r²SCAN on nine mostly stiff crystals without moments, the gap's dE/d ln V was on average 1.0 eV from the measured one and its dE/dP 7 meV per GPa, though a soft crystal's error per GPa can be many times that."}, "notes": ["The remaining notes are on the crystal's structure and ground state.", "The gap in r²SCAN is typically 20 to 30% too narrow, by our tests."], "caution": "Some of these results are doubtful; see the notes after them.", "values": {"gap_slope_with_pressure_meV_per_GPa": -3.7, "gap_slope_with_log_volume_eV": 0.08, "least_direct_gap_slope_with_log_volume_eV": 0.11, "hydrostatic_bulk_modulus_GPa": 20.3}, "structure": {"cell": {"a": 8.926, "b": 5.881, "c": 7.492}, "sites": [["K", "4c", 0.1779, 0.25, 0.1615], ["Br", "4c", 0.0719, 0.25, 0.6845], ["O", "4c", 0.2125, 0.25, 0.5474], ["O", "4c", 0.4149, 0.25, 0.9235], ["O", "8d", 0.0815, 0.0259, 0.8111]], "relaxed_in": "r²SCAN", "starting_structure": "a measured one from the Crystallography Open Database"}, "ground_state": {"method": "r²SCAN", "program": "dft", "energy_above_hull_meV_per_atom": 260, "band_gap_eV": 4.23, "magnetic_order": "none"}, "notes_on_the_results": {"notes": ["With 2% less and more volume (steps of 0.02 in ln V), and the shape and atoms relaxed, the pressure changes by +0.43 and −0.38 GPa, which is a bulk modulus of 20.3 GPa. Each 1% of volume changes a by 0.30%, b by 0.37% and c by 0.34%.", "The r²SCAN gap changes by −1 meV when squeezed and by +2 meV when stretched, so dE/d ln V is 0.08 eV and dE/dP is −3.7 meV per GPa.", "The least direct gap changes by −2 meV when squeezed and by +2 meV when stretched, so its dE/d ln V is 0.11 eV and its dE/dP is −5.4 meV per GPa.", "A slope of under 1 eV in the volume is within the method's error, so even its sign is unsure."]}, "run_times": {"this_property": ["r²SCAN relaxation in a fixed cell, 8 runs (24 atoms, 120 k-points): from 10 s (2 steps) to 24 s (5 steps) on 16 vCPUs (AMD EPYC), summing to 2.1 min.", "r²SCAN single point with band energies, 3 runs (24 atoms, 24 k-points, bands at 30 k-points): 6 to 7 s each on 16 vCPUs (AMD EPYC), summing to 19 s.", "Together these used 39 vCPU-minutes."]}}